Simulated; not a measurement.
{"formula": "C11H13NO", "space_group": "P2_1", "property": "electric field gradients and quadrupole couplings", "method": {"name": "r²SCAN+rVV10", "program": "dft", "known_error": "In our tests on 74 crystals, 83 quadrupole couplings of various elements lay typically 10% from the measured ones, and within 25% four times in five, though small ones can be far off."}, "notes": ["The gradients are for atoms at rest. Vzz is the tensor's principal value of largest size. A coupling is the size of eQVzz/h, for the isotope's tabulated quadrupole moment Q (Stone, IAEA, INDC(NDS)-0833, 2021). A site's number counts its element's sites in the structure's order.", "Our tests had no ²H, and no ¹⁴N in a molecule. Where water or a CH₃, NH₃ or NH₄ group turns, a measured coupling is an average, and can be far smaller.", "The remaining notes are on the crystal's structure and ground state.", "In a crystal of molecules, the gap in r²SCAN+rVV10 was typically 35 to 45% narrower than by G₀W₀ in our tests."], "structure": {"cell": {"a": 7.729, "b": 6.035, "c": 9.52, "beta": 93.42}, "sites": [["C", "2a", 0.0679, 0, 0.2102], ["C", "2a", 0.1203, 0.8694, 0.1014], ["C", "2a", 0.1338, 0.9507, 0.3456], ["C", "2a", 0.1856, 0.0144, 0.7266], ["C", "2a", 0.1954, 0.9393, 0.5791], ["C", "2a", 0.2373, 0.6926, 0.1267], ["C", "2a", 0.2471, 0.7697, 0.3741], ["C", "2a", 0.2838, 0.7639, 0.5236], ["C", "2a", 0.301, 0.6391, 0.2623], ["C", "2a", 0.3941, 0.399, 0.0262], ["C", "2a", 0.3985, 0.6022, 0.6021], ["H", "2a", 0.0232, 0.6339, 0.8105], ["H", "2a", 0.0128, 0.1658, 0.4851], ["H", "2a", 0.0512, 0.0399, 0.7529], ["H", "2a", 0.0708, 0.9013, -0.0055], ["H", "2a", 0.2448, 0.893, 0.7991], ["H", "2a", 0.2522, 0.1729, 0.7444], ["H", "2a", 0.3354, 0.2668, 0.0862], ["H", "2a", 0.3692, 0.4321, 0.5685], ["H", "2a", 0.3889, 0.5014, 0.2828], ["H", "2a", 0.3841, 0.6113, 0.7154], ["H", "2a", 0.4174, 0.3403, 0.9209], ["H", "2a", 0.4645, 0.1295, 0.4158], ["H", "2a", 0.5179, 0.4477, 0.0787], ["O", "2a", 0.2809, 0.5833, 0.0079], ["N", "2a", 0.1073, 0.0532, 0.4715]], "relaxed_in": "r²SCAN+rVV10", "starting_structure": "a measured one from the Crystallography Open Database"}, "values": {"sites": {"C1": {"Vzz_1e21_V_per_m2": 2.38, "asymmetry": 0.19}, "C2": {"Vzz_1e21_V_per_m2": 1.73, "asymmetry": 0.39}, "C3": {"Vzz_1e21_V_per_m2": -2.37, "asymmetry": 0.23}, "C4": {"Vzz_1e21_V_per_m2": 0.78, "asymmetry": 0.39}, "C5": {"Vzz_1e21_V_per_m2": -2.35, "asymmetry": 0.22}, "C6": {"Vzz_1e21_V_per_m2": -3.26, "asymmetry": 0.4}, "C7": {"Vzz_1e21_V_per_m2": 1.96, "asymmetry": 0.07}, "C8": {"Vzz_1e21_V_per_m2": 0.77, "asymmetry": 0.55}, "C9": {"Vzz_1e21_V_per_m2": 1.35, "asymmetry": 0.1}, "C10": {"Vzz_1e21_V_per_m2": 4.31, "asymmetry": 0.04}, "C11": {"Vzz_1e21_V_per_m2": 0.61, "asymmetry": 0.21}, "H1": {"Vzz_1e21_V_per_m2": 2.93, "asymmetry": 0.06, "isotope": "2H", "quadrupole_coupling_size_MHz": 0.203, "highest_NQR_line_MHz": 0.155}, "H2": {"Vzz_1e21_V_per_m2": 3.54, "asymmetry": 0.16, "isotope": "2H", "quadrupole_coupling_size_MHz": 0.245, "highest_NQR_line_MHz": 0.193}, "H3": {"Vzz_1e21_V_per_m2": 2.71, "asymmetry": 0.03, "isotope": "2H", "quadrupole_coupling_size_MHz": 0.187, "highest_NQR_line_MHz": 0.142}, "H4": {"Vzz_1e21_V_per_m2": 2.94, "asymmetry": 0.08, "isotope": "2H", "quadrupole_coupling_size_MHz": 0.203, "highest_NQR_line_MHz": 0.156}, "H5": {"Vzz_1e21_V_per_m2": 2.79, "asymmetry": 0.02, "isotope": "2H", "quadrupole_coupling_size_MHz": 0.193, "highest_NQR_line_MHz": 0.146}, "H6": {"Vzz_1e21_V_per_m2": 2.78, "asymmetry": 0.03, "isotope": "2H", "quadrupole_coupling_size_MHz": 0.192, "highest_NQR_line_MHz": 0.146}, "H7": {"Vzz_1e21_V_per_m2": 2.63, "asymmetry": 0.08, "isotope": "2H", "quadrupole_coupling_size_MHz": 0.182, "highest_NQR_line_MHz": 0.14}, "H8": {"Vzz_1e21_V_per_m2": 2.77, "asymmetry": 0.02, "isotope": "2H", "quadrupole_coupling_size_MHz": 0.192, "highest_NQR_line_MHz": 0.145}, "H9": {"Vzz_1e21_V_per_m2": 2.93, "asymmetry": 0.09, "isotope": "2H", "quadrupole_coupling_size_MHz": 0.202, "highest_NQR_line_MHz": 0.156}, "H10": {"Vzz_1e21_V_per_m2": 2.8, "asymmetry": 0.03, "isotope": "2H", "quadrupole_coupling_size_MHz": 0.194, "highest_NQR_line_MHz": 0.147}, "H11": {"Vzz_1e21_V_per_m2": 2.78, "asymmetry": 0.09, "isotope": "2H", "quadrupole_coupling_size_MHz": 0.192, "highest_NQR_line_MHz": 0.149}, "H12": {"Vzz_1e21_V_per_m2": 2.76, "asymmetry": 0.02, "isotope": "2H", "quadrupole_coupling_size_MHz": 0.191, "highest_NQR_line_MHz": 0.144}, "H13": {"Vzz_1e21_V_per_m2": 2.72, "asymmetry": 0.08, "isotope": "2H", "quadrupole_coupling_size_MHz": 0.188, "highest_NQR_line_MHz": 0.145}, "O": {"Vzz_1e21_V_per_m2": 17.5, "asymmetry": 0.78, "isotope": "17O", "quadrupole_coupling_size_MHz": 10.8, "highest_NQR_line_MHz": 2.98}, "N": {"Vzz_1e21_V_per_m2": -6.8, "asymmetry": 0.12, "Vzz_axis": "at 85° to the line to its nearest atom, an H", "isotope": "14N", "quadrupole_coupling_size_MHz": 3.36, "highest_NQR_line_MHz": 2.62}}}, "ground_state": {"method": "r²SCAN+rVV10", "program": "dft", "energy_above_hull_meV_per_atom": 147, "magnetic_order": "none"}, "notes_on_the_results": {"notes": ["Among the atoms of N, Vzz lies along 2 different directions.", "By Löwdin's projections, N's p orbital along the axis of Vzz holds 1.59 electrons, and the two across it 1.23 each on average. These counts move charge from anions to cations, so they compare only between sites with like neighbours, and to about 0.03 electron. In our tests such counts followed large changes of a gradient, but not always those of about 10%.", "The remaining notes are on the crystal's structure and ground state.", "Its volume ends 5% smaller than in the measured structure from which it began. The calculation leaves out thermal and zero-point expansion."]}, "run_times": {"this_property": ["r²SCAN+rVV10 single point with electric field gradients (52 atoms, 90 k-points): 55 s on 16 vCPUs (Intel Xeon).", "r²SCAN+rVV10 single point (52 atoms, 90 k-points): 36 s on 16 vCPUs (Intel Xeon).", "Together these used 24 vCPU-minutes."]}}